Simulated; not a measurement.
{"formula": "Y4C3", "space_group": "I-43d", "property": "phonon spectrum", "method": {"name": "harmonic phonons by finite displacements in r²SCAN", "program": "The DFT code for the forces and phonopy 4.13 for the interpolation, with our own scripts for the force constants and sums", "known_error": "In our tests of r²SCAN on insulators without moments, the highest optical frequency at Γ, without any longitudinal shift, was typically 1.3% from the measured one (91 crystals) and the entropy at 298 K 1.2% (62), with nine in ten within about 6 and 4%, but one soft polar mode was 30% too low."}, "notes": ["The force constants are from frozen waves at 3 distinct wavevectors, on a superlattice that is at least 13 Å across.", "The LO–TO splitting is from Born charges and ε∞ found by perturbation theory with r²SCAN.", "The optical frequencies at Γ are without the shift of the longitudinal modes.", "The sums over the modes are given whether or not the crystal survives to each temperature, and leave out anharmonicity and thermal expansion.", "An instability between the calculated wavevectors could be missed, as could a weak one to a uniform strain.", "The Debye temperature is that of a Debye spectrum with the same mean frequency, and can lie far from the usual one, which rests on the sound waves.", "The dispersion's lines are in the reciprocal axes of the conventional cell, and run from Γ up to the wave that doubles the primitive cell. A point with * is interpolated, which is least sure for the lowest branches, and can make a real mode imaginary. At ζ = 0 the longitudinal modes have their shift for that direction.", "The remaining notes are on the crystal's structure and ground state.", "In an intermetallic compound, boride, carbide or silicide of a transition metal, the gap in r²SCAN can be too wide as well as too narrow."], "structure": {"cell": {"a": 7.879}, "sites": [["Y", "16c", 0.0447, 0.0447, 0.0447], ["C", "12a", 0.375, 0, 0.25]], "relaxed_in": "r²SCAN", "starting_structure": "a calculated one from the Alexandria database"}, "values": {"has_imaginary_modes": false, "highest_frequency_cm-1": 583, "optical_frequencies_at_gamma_cm-1": [73, 73, 73, 98, 98, 116, 116, 116, 121, 121, 121, 128, 183, 186, 186, 186, 237, 237, 249, 249, 249, 250, 250, 250, 300, 306, 306, 418, 418, 418, 435, 435, 435, 523, 523, 523, 527, 527, 527], "highest_longitudinal_frequency_at_gamma_cm-1": 583, "frequencies_at_zone_boundary_cm-1": {"N": [59, 59, 80, 80, 100, 100, 119, 119, 125, 125, 144, 144, 157, 157, 170, 170, 184, 184, 197, 197, 201, 201, 237, 237, 259, 259, 287, 287, 314, 314, 419, 419, 430, 430, 463, 463, 476, 476, 549, 549, 568, 568], "H": [108, 108, 108, 108, 108, 108, 116, 116, 116, 116, 144, 144, 166, 166, 166, 166, 166, 166, 202, 202, 202, 202, 202, 202, 287, 287, 287, 287, 287, 287, 431, 431, 431, 431, 512, 512, 512, 512, 512, 512, 512, 512]}, "dispersion_cm-1": {"(ζ, 0, 0)": {"ζ = 0": [0, 0, 0, 73, 73, 98, 98, 103, 116, 116, 116, 121, 121, 128, 129, 183, 186, 186, 186, 237, 237, 249, 249, 249, 250, 250, 300, 306, 306, 318, 418, 418, 435, 435, 435, 474, 523, 523, 527, 527, 527, 583], "ζ = 1/2*": [58, 58, 70, 79, 92, 92, 107, 124, 124, 128, 135, 153, 156, 156, 157, 171, 172, 172, 186, 208, 214, 214, 227, 251, 271, 271, 280, 284, 295, 320, 418, 418, 435, 435, 455, 489, 491, 491, 527, 549, 549, 563], "ζ = 1": [108, 108, 108, 108, 108, 108, 116, 116, 116, 116, 144, 144, 166, 166, 166, 166, 166, 166, 202, 202, 202, 202, 202, 202, 287, 287, 287, 287, 287, 287, 431, 431, 431, 431, 512, 512, 512, 512, 512, 512, 512, 512]}, "(ζ, ζ, 0)": {"ζ = 0": [0, 0, 0, 73, 73, 98, 98, 103, 116, 116, 116, 121, 121, 128, 129, 183, 186, 186, 186, 237, 237, 249, 249, 249, 250, 250, 300, 306, 306, 318, 418, 418, 435, 435, 435, 474, 523, 523, 527, 527, 527, 583], "ζ = 1/4*": [32, 43, 67, 80, 93, 93, 101, 111, 118, 120, 128, 134, 140, 145, 147, 166, 178, 189, 190, 218, 228, 229, 240, 244, 260, 263, 291, 295, 303, 320, 418, 420, 433, 434, 444, 472, 490, 494, 534, 549, 553, 578], "ζ = 1/2": [59, 59, 80, 80, 100, 100, 119, 119, 125, 125, 144, 144, 157, 157, 170, 170, 184, 184, 197, 197, 201, 201, 237, 237, 259, 259, 287, 287, 314, 314, 419, 419, 430, 430, 463, 463, 476, 476, 549, 549, 568, 568]}, "(ζ, ζ, ζ)": {"ζ = 0": [0, 0, 0, 73, 73, 98, 98, 103, 116, 116, 116, 121, 121, 128, 129, 183, 186, 186, 186, 237, 237, 249, 249, 249, 250, 250, 300, 306, 306, 318, 418, 418, 435, 435, 435, 474, 523, 523, 527, 527, 527, 583], "ζ = 1/2*": [91, 91, 91, 91, 117, 117, 117, 117, 124, 124, 124, 124, 166, 166, 166, 166, 177, 177, 195, 195, 218, 218, 218, 218, 257, 257, 303, 303, 303, 303, 426, 426, 429, 429, 455, 455, 455, 455, 568, 568, 568, 568], "ζ = 1": [108, 108, 108, 108, 108, 108, 116, 116, 116, 116, 144, 144, 166, 166, 166, 166, 166, 166, 202, 202, 202, 202, 202, 202, 287, 287, 287, 287, 287, 287, 431, 431, 431, 431, 512, 512, 512, 512, 512, 512, 512, 512]}}, "density_of_states": {"bin_width_cm-1": 40, "percent_of_modes": [1, 6, 13, 14, 14, 9, 6, 9, 0, 0, 10, 6, 3, 6, 3]}, "mean_frequency_cm-1": 263, "mean_frequency_by_element_cm-1": {"Y": 165, "C": 394}, "debye_temperature_of_the_mean_frequency_K": 505, "widest_gap_cm-1": 95, "branch_groups": [{"branches": 30, "range_cm-1": [0, 323], "kinetic_energy_percent": {"Y": 79, "C": 21}}, {"branches": 12, "range_cm-1": [418, 583], "kinetic_energy_percent": {"C": 96}}], "zero_point_energy_meV_per_atom": 49.0, "vibrational_free_energy_meV_per_atom": {"50 K": 49, "100 K": 46, "200 K": 33, "298 K": 10, "600 K": -98, "1000 K": -298}, "vibrational_entropy_J_per_K_mol_atoms": {"50 K": 2.1, "100 K": 7.6, "200 K": 17.8, "298 K": 25.8, "600 K": 41.7, "1000 K": 54.1}, "isochoric_heat_capacity_J_per_K_mol_atoms": {"50 K": 4.7, "100 K": 11.2, "200 K": 18.3, "298 K": 21.3, "600 K": 23.9, "1000 K": 24.5}, "isochoric_specific_heat_at_298_K_J_per_g_K": 0.38, "mean_on_site_force_constant_N_per_m": {"Y": 173, "C": 123}, "rms_displacement_along_one_axis_at_298_K_Å": {"Y": 0.08, "C": 0.111}, "rms_displacement_along_one_axis_at_0_K_Å": {"Y": 0.038, "C": 0.068}}, "ground_state": {"method": "r²SCAN", "program": "dft", "energy_above_hull_meV_per_atom": 52, "magnetic_order": "none"}, "notes_on_the_results": {"notes": ["The zone's boundary is listed only where a wave doubles the cell. The softest mode there has 79% of its kinetic energy on Y and 21% on C, and moves the atoms mostly across the wavevector. C moves furthest."]}, "run_times": {"this_property": ["r²SCAN single point (14 atoms, 6×6×6 k-mesh): 16 s on 4 vCPUs (AMD EPYC).", "r²SCAN single point, 17 runs: from 14 s (14 atoms, 6×6×6 k-mesh) to 44 s (28 atoms, 108 k-points) on 16 vCPUs (AMD EPYC), summing to 8.8 min.", "r²SCAN DFPT permittivity and Born charges with their ground state (14 atoms, 6×6×6 k-mesh, further k-points of its own for the field's response): 38 s on 16 vCPUs (AMD EPYC).", "phonopy, phonon spectrum and thermal properties from given force constants (14 atoms): 2 s on 4 vCPUs (AMD EPYC).", "phonopy, phonon density of states from given force constants (14 atoms): 2 s on 4 vCPUs (AMD EPYC).", "phonopy, phonon dispersion from given force constants (14 atoms): 2 s on 4 vCPUs (AMD EPYC).", "Together these used 2.6 vCPU-hours."]}}